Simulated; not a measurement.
{"formula": "KPd2O3", "space_group": "R-3m", "property": "Seebeck coefficient against doping and temperature", "of": {"carriers": "electrons"}, "method": {"name": "Boltzmann equation at a constant relaxation time, on r²SCAN's bands with spin–orbit coupling", "program": "The DFT code and BoltzTraP2 26.3.1", "known_error": "In our tests on 18 doped crystals with gaps under 1 eV in r²SCAN, it missed 76 measured coefficients by 24 μV/K in the median, and nine in ten by under 100."}, "notes": ["BoltzTraP2 interpolated the bands from 122 k-points that symmetry leaves distinct, and misses further points near the edges by about 1 meV.", "The undoped values hang on the gap, and the coefficient above all on the assumption that electrons and holes have the same relaxation time. At 300 K they hold only for a perfect crystal, since a real one's defects can outnumber so few carriers. At 300 K the coefficient can be tens of μV/K off, since the sums count no state over 18 kT from the Fermi level.", "Each mass is that of one parabolic band with as many electrons and the same conductivity or Seebeck coefficient. Those are of the electrons alone, and count the undoped crystal's own among them.", "While one sign of carrier conducts, the coefficient depends on how the relaxation time changes with energy, and not on its length. The second set of values has scattering in proportion to the density of states, which in doped crystals missed measurements by more, nearly always falling short, and sometimes had the wrong sign.", "Doping only moves the Fermi level in the static crystal's bands, which is crude at 10²¹ per cm³. Phonon drag and polarons are left out, and whether the crystal can be so doped or so heated isn't calculated."], "caution": "Some of these results are doubtful; see the notes after them.", "structure": {"cell": {"a": 6.127, "c": 18.382}, "sites": [["K", "6c", 0, 0, 0.1706], ["Pd", "3a", 0, 0, 0], ["Pd", "9e", 0.5, 0, 0], ["O", "18h", 0.1668, 0.8332, 0.7213]], "relaxed_in": "r²SCAN", "starting_structure": "a measured one from the Crystallography Open Database"}, "values": {"net_doping_per_cm3": [1e+18, 1e+19, 1e+20, 1e+21], "seebeck_coefficient_microvolt_per_K": {"300 K": [-768, -570, -372, -174], "600 K": [136, -224, -409, -217], "900 K": [130, 104, -155, -229]}, "seebeck_coefficient_with_scattering_by_density_of_states_microvolt_per_K": {"300 K": [-757, -566, -368, -182], "600 K": [397, 232, -378, -221], "900 K": [276, 270, 127, -213]}, "seebeck_coefficient_by_axis_microvolt_per_K": {"a": {"300 K": [-769, -572, -373, -175], "600 K": [142, -219, -410, -218], "900 K": [133, 107, -152, -230]}, "c": {"300 K": [-731, -533, -334, -133], "600 K": [-532, -532, -370, -168], "900 K": [-374, -377, -359, -187]}}, "conductivity_over_relaxation_time_1e18_per_ohm_m_s": {"300 K": [0.0069, 0.069, 0.68, 6.3], "600 K": [0.091, 0.093, 0.52, 4.9], "900 K": [0.71, 0.69, 0.72, 4.0]}, "conductivity_over_relaxation_time_by_axis_1e18_per_ohm_m_s": {"a": {"300 K": [0.01, 0.1, 0.99, 9.2], "600 K": [0.14, 0.14, 0.77, 7.2], "900 K": [1.1, 1.0, 1.1, 5.9]}, "c": {"300 K": [0.00063, 0.0063, 0.062, 0.5], "600 K": [0.0022, 0.0043, 0.034, 0.29], "900 K": [0.012, 0.013, 0.027, 0.19]}}, "undoped_seebeck_coefficient_microvolt_per_K": {"300 K": 384, "600 K": 177, "900 K": 133}, "undoped_seebeck_coefficient_with_scattering_by_density_of_states_microvolt_per_K": {"300 K": 844, "600 K": 405, "900 K": 276}, "undoped_seebeck_coefficient_by_axis_microvolt_per_K": {"a": {"300 K": 396, "600 K": 182, "900 K": 136}, "c": {"300 K": -930, "600 K": -525, "900 K": -374}}, "undoped_conductivity_over_relaxation_time_1e18_per_ohm_m_s": {"300 K": 0.0003, "600 K": 0.094, "900 K": 0.71}, "undoped_conductivity_over_relaxation_time_by_axis_1e18_per_ohm_m_s": {"a": {"300 K": 0.00044, "600 K": 0.14, "900 K": 1.1}, "c": {"300 K": 8.3e-06, "600 K": 0.002, "900 K": 0.012}}, "undoped_carriers_of_each_sign_per_cm3": {"300 K": 1.2e+16, "600 K": 5.3e+18, "900 K": 5.1e+19}, "fermi_level_above_the_conduction_band_bottom_eV": {"300 K": [-0.18, -0.12, -0.06, 0.01], "600 K": [-0.31, -0.28, -0.17, -0.04], "900 K": [-0.33, -0.33, -0.27, -0.1]}, "conductivity_mass_in_electron_masses": {"300 K": [4.1, 4.1, 4.1, 4.5], "600 K": [5.4, 5.4, 5.4, 5.7], "900 K": [6.7, 6.7, 6.8, 7.1]}, "seebeck_mass_in_electron_masses": {"300 K": [8.4, 8.4, 8.4, 7.6], "600 K": [6.0, 6.0, 6.0, 5.6], "900 K": [4.6, 4.6, 4.6, 4.3]}, "highest_power_factor_over_relaxation_time_1e10_W_per_m_K2_s": {"300 K": 19, "600 K": 23, "900 K": 21}, "doping_at_that_power_factor_per_cm3": {"300 K": 9e+20, "600 K": 1e+21, "900 K": 1e+21}, "seebeck_coefficient_at_that_power_factor_microvolt_per_K": {"300 K": -184, "600 K": -217, "900 K": -229}, "gap_of_these_bands_eV": 0.54}, "ground_state": {"method": "r²SCAN", "program": "dft", "energy_above_hull_meV_per_atom": 0, "magnetic_order": "none"}, "notes_on_the_results": {"notes": ["The undoped crystal's own electrons and holes change the coefficient by 10 μV/K or more up to 10¹⁹ per cm³ at 600 K and up to 10²⁰ at 900 K, and the second set's often at heavier doping and lower temperature too. Those values, of which some even have their sign reversed, hang on the gap, and on giving electrons and holes the same relaxation time. r²SCAN usually makes a gap too narrow. HSE06 gives these bands a gap of 1.71 eV.", "The bands have a gap of 0.54 eV, against a gap of 0.64 eV without spin–orbit coupling.", "Within 0.3 eV of their bottom, the conduction bands have minima at the zone-boundary point k = (0.5, 0, 0.5) (3 valleys) and at a point near k = (0.33, 0.33, 0.08) (2 valleys, 0.10 eV higher). Here k is in the reciprocal axes of the conventional cell. Valleys with a barrier of under 15 meV between them count as one.", "The values without an axis are for grains of all orientations side by side. It can conduct under 5% as well along c as it does at best, so the coefficient there is of little use, and a few carriers of the other sign can set it.", "The highest power factor is sought among the dopings of 10¹⁷ to 10²¹ per cm³ that give the coefficient the carriers' own sign, and leave the Fermi level within 0.5 eV of the gap. At 600 and 900 K it is still rising at one of those limits.", "The remaining notes are on the crystal's structure and ground state.", "In our tests on compounds of Rh, Ir, Pd, Pt or Au with oxygen or a halogen, so narrow a gap in r²SCAN was typically 45 to 65% narrower than HSE06's, which may itself be too wide."]}, "run_times": {"this_property": ["r²SCAN+SOC single point with band energies (12 atoms, 108 k-points, bands at 28 k-points): 23 s on 4 vCPUs (AMD EPYC 9R45).", "r²SCAN+SOC single point with band energies (12 atoms, 108 k-points, bands at 134 k-points): 27 s on 16 vCPUs (AMD EPYC).", "BoltzTraP2, band interpolation and Boltzmann transport (12 atoms, 8 bands, 122 irreducible k-points): 5 s on 4 vCPUs (AMD EPYC).", "BoltzTraP2, band interpolation and search for valleys (12 atoms, 8 bands, 122 irreducible k-points): 2 s on 4 vCPUs (Intel Xeon).", "Together these used 9.2 vCPU-minutes."]}}